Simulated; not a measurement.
{"formula": "KNaMgH4", "space_group": "Cmcm", "property": "band gap", "method": {"name": "HSE06, without phonons or spin–orbit coupling, but for the values that name the coupling", "program": "dft", "known_error": "In our tests on crystals other than halides to which it gave 4 to 6 eV, HSE06 missed 14 measured band gaps by 0.4 eV on average, nearly always too narrow, and 28 edges of absorption by as much, either way."}, "notes": ["HSE06's band edges were sought on its k-mesh, at points where the ground state's bands lie at or near their edges, and where its own levels pointed to a narrower gap. So a place that symmetry doesn't fix is usually taken from those bands, and is only rough.", "Coordinates of k are in the reciprocal axes of the conventional cell."], "values": {"band_gap_eV": 4.45, "gap_type": "indirect", "valence_top_at": "Γ", "conduction_bottom_at": "near k = (0, 0, 0.39)", "least_direct_gap_eV": 4.65, "least_direct_gap_at": "near k = (0.52, 0, 0.43)", "band_gap_with_spin_orbit_eV": 4.45}, "structure": {"cell": {"a": 5.505, "b": 12.871, "c": 5.51}, "sites": [["K", "4c", 0, 0.1004, 0.25], ["Na", "4c", 0, 0.3911, 0.25], ["Mg", "4c", 0, 0.749, 0.25], ["H", "4c", 0, 0.5894, 0.25], ["H", "4c", 0, 0.9001, 0.25], ["H", "8d", 0.25, 0.25, 0]], "relaxed_in": "r²SCAN", "starting_structure": "a calculated one from the Alexandria database"}, "ground_state": {"method": "r²SCAN", "program": "dft", "energy_above_hull_meV_per_atom": 37, "band_gap_eV": 4.01, "magnetic_order": "none"}, "notes_on_the_results": {"notes": ["Spin–orbit coupling doesn't change the gap in r²SCAN on this structure, and so is taken not to change HSE06's."]}, "run_times": {"this_property": ["HSE06 single point with band energies (14 atoms, 36 k-points, bands at 9 k-points): 13 s on 16 vCPUs (Intel Xeon).", "r²SCAN+SOC single point with band energies (14 atoms, 48 k-points, with a search for the band edges over many further k-points): 8 s on 16 vCPUs (Intel Xeon).", "Together these used 5.6 vCPU-minutes.", "Of these, the runs added for a study of the band edges with spin–orbit coupling (methods run: r²SCAN+SOC) used 2.1 vCPU-minutes.", "A calculation may also rest on runs that weren't added for it."]}}